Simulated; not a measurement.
{"subject": "A step of wet etching: the Zn–Te bond of Zn(OH)(H₂O)₂–TeH, attacked in water by H₃O⁺ (hydrolysis), with 3 further water molecules", "context": "The cluster is a free molecule that stands for one site of ZnTe, with no lattice to hold it. A metal starts with at most four neighbours here, fewer than it has in many solids, and so may react far more easily than its film. Its levels include its uptake of water, which is taken to be fast, so they aren't like for like with a nonmetal's. It can take up only the case's own few waters, which it shares with any second metal, so it may still have too few. The etchant is met in acid baths. Clusters and etchants are crossed systematically, so this needn't be a workable etch, and one step's rate isn't a film's etch rate.", "cluster_smiles": "[OH][Zn:1](<-[OH2])(<-[OH2])[TeH:2]", "etchant_smiles": "[OH3+:3]", "numbered_atoms": "1 is the centre, 2 leaves it, and 3 or an atom like it attacks. Protons on N, O, S and halogens are free to move, so the names are of the starting forms.", "total_charge": 1, "method": {"search": "A learned potential (OrbMol-v2), with a correction for the solvent that we fitted to DFT, searched at random for the complexes, intermediates and saddles, with protons passing directly or by way of the other molecules. It kept only paths on which the named etchant breaks the named bond, though a water may bind the centre too, and which leave the cluster's other bonds whole. So an attack by another of the molecules, on another bond or on a capping group may be faster. Most of that search ran on a quicker network that we taught to copy the potential, which then refined the lowest. A second search tried more of the waters on each metal, and other ways of sharing them and their protons, at the minima and saddles of the likelier paths, and a third did so again at those that then seemed to decide the barrier. DFT converged those that seemed clearly lower, and ωB97M-V chose among them. B3LYP-D4 binds each of a metal's ligands about 10 kJ/mol more weakly than ωB97M-V. That, and its liking for H₃O⁺, were then allowed for in choosing those forms, the paths and the side wells. All structures are closed shells, so no path by way of radicals, or of the solid's own electrons and holes, was searched.", "structures_and_vibrations": "B3LYP-D4 in PySCF, in a C-PCM continuum of water with SMD's radii (but at least 2 Å for metals), then converged the lowest candidates, followed each saddle downhill to both its ends by relaxations in short steps, and gave the vibrations, by differences of its forces. Its basis is def2-SVP on H to F, and def2-TZVP on heavier atoms without the main groups' f functions, with diffuse functions on N, chalcogens and halogens. Every structure, vibration and energy here is from DFT or beyond. ", "energies": "Final energies are single points by PySCF, in the def2-TZVPD basis with density fitting, in SMD's continuum of water at 25 °C, with SMD18's radii for Br and I and at least 2 Å for each metal. Elements past Kr have def2's scalar-relativistic core potentials, and there is no other relativity, no spin–orbit coupling and no counterpoise correction. The second continuum is C-PCM, with 1.2 times the van der Waals radii (1.32 Å for H, and at least 2.4 Å for metals) and no surface tensions. The values in a vacuum are on the same structures. There most ions with two or more negative charges don't bind their last electrons, which only the basis holds in. CCSD(T) is a composite estimate of its basis limit in a vacuum, with ωB97M-V's solvation energy added: Hartree–Fock in quadruple zeta, MP2's correlation extrapolated from triple and quadruple zeta (both by PySCF), and Psi4's DLPNO-CCSD(T) less its local MP2 in triple zeta, with its normal cut-offs, but for a tight one on pairs and looser ones on triples. The bases are jun-cc-pV(n+d)Z for H, B to F and Al to Cl, cc-pwCVnZ for the d block, and aug-cc-pwCVnZ less its highest diffuse shell for the heavier p block, with core potentials from Cu on. The d block's outer cores and the heavier p block's d shells are correlated, and other cores are frozen. On 14 small reactions of ours, the local approximation was 0.014 eV (0.6% of their mean size) from canonical CCSD(T) on average, and at most 0.04 eV (3%), and bound every complex a little too weakly.", "charges_and_bond_orders": "Charges, Wiberg's bond orders (both in intrinsic atomic orbitals) and frontier levels are ωB97M-V's in SMD. Atoms are numbered by their lines in that point's own structure, and angles are in degrees.", "free_energies": "A free energy adds to each method's energy the zero-point and thermal terms of a rigid rotor and harmonic oscillator, with Grimme's free-rotor entropy for soft modes, at 1 mol/L. Each state is the lowest arrangement that was found for it, with no symmetry number or entropy of conformers, so values are for one bond. Changes of conformer and of hydrogen bonds, the moves of protons away from an intermediate's centre or within the reactants' and products' complexes, and a metal's uptake of water are all taken to be fast.", "barriers_and_rates": "The barrier is the largest rise in free energy along the path, from the separate reactants, their complex, or any intermediate that is reached before that rise's top. B3LYP-D4, with estimated thermal terms, judges which minima off the path are so reached. But where such a minimum seemed deep enough to raise the barrier, and its way in lay within about 30 kJ/mol of that top, ωB97M-V at 25 °C settles it for all methods. Every method's barrier is along the path that is lowest by ωB97M-V, which needn't be its own lowest. Rates are Eyring's, with no tunnelling or recrossing. The continuum is that of pure water at 25 °C at every temperature, which is a rough stand-in for a hot or concentrated bath, and its own entropy is counted in the energy. Bringing molecules together costs a gas's entropy here, so a barrier from the separate reactants probably grows too fast with temperature, by roughly 15 kJ/mol in 100 K, and these rates give no reliable activation energy."}, "known_errors": "These calculations missed their check against measurements, in every method. On 31 measured rates of molecules in water, ωB97M-V's barriers are 13 kJ/mol (17%) off on average, which is over a hundredfold in rate. It orders 49 of 53 clearly different pairs of molecules' rates rightly, but its differences are about as far off as the measured ones are large. Against 19 etch rates of Si, Ge and their compounds, each taken as one site's barrier, it's 27 kJ/mol (30%) off, and orders only 16 of 21 clear pairs rightly, so it doesn't predict selectivities. Its 22 activation energies are 30 kJ/mol (51%) too low on average. No molecule tested an oxidation, fluoride's attack on Si, or any bond of Si or Ge but Si–O, and nothing tested HfO₂, ZrO₂, a low-k film or any III–V compound but AlN. For metals, ωB97M-V's barriers are 15 kJ/mol (29%) too low on average for eight exchanges on dissolved Al and Ga. Against nine etch rates of metals' oxides they are 44 (54%) too low, and order only 8 of 14 clear pairs rightly. Water's own path also runs in such a bath, so a barrier above water's doesn't mean that this etchant slows the step. In our own tests, three new searches in place of the one, with an earlier and less thorough way of following them up, moved 102 barriers by 4 kJ/mol (6%) on average, 13 of them by over 10, and by at most 26. Converging and vibrating the structures again in a triple-zeta basis on every atom moved 21 smaller cases' barriers by 1.2 kJ/mol (1.4%) on average, and by at most 4. The forces leave out the grid's response. Adding it, on a finer grid, moved 34 structures' free energies by 0.3 kJ/mol on average (0.4% of a typical barrier), and by at most 3.", "separate_reactants": {"about": "The zero of every level is the cluster alone at 1 mol/L, and the etchant together with its waters at 1 mol/L, each in the continuum. Its metal has taken up no more water there, so the other levels include any that it then binds.", "cluster": {"centre": "Zn2", "centre's_charge": 1.42, "centre's_neighbours": [{"atoms": "Zn2–Te5", "group": "TeH, which leaves", "length_ang": 2.582, "bond_order": 0.44, "charge": -0.66}, {"atoms": "Zn2–O1", "group": "OH", "length_ang": 1.909, "bond_order": 0.22, "charge": -1.22, "hydrogen_bonds_accepted": 0, "angle_from_the_leaving_atom": 132}, {"atoms": "Zn2–O3", "group": "OH₂", "length_ang": 2.134, "bond_order": 0.09, "charge": -0.81, "hydrogen_bonds_accepted": 0, "angle_from_the_leaving_atom": 115}, {"atoms": "Zn2–O4", "group": "OH₂", "length_ang": 2.136, "bond_order": 0.09, "charge": -0.81, "hydrogen_bonds_accepted": 0, "angle_from_the_leaving_atom": 108}], "highest_filled_eV": -8.039, "lowest_empty_eV": 0.614, "imaginary_modes_counted_as_real_per_cm": ["36i", "18i"]}, "etchant_with_its_waters": {"molecules": "H₃O⁺ + 3 H₂O", "highest_filled_eV": -12.24, "imaginary_modes_counted_as_real_per_cm": ["30i"]}}, "mechanism": "hydrolysis, in which the metal's uptake of water isn't counted as a step of its own", "lowest_path_found": [{"point": "the reactants' complex", "molecules": "TeZnH₇O₃⁺ + 4 H₂O", "free_energy_at_25_C_kJ_per_mol": {"ωB97M-V": -39.7, "PBE0-D3(BJ)": -42.2, "r²SCAN-D4": -39.9, "LC-ωPBE-D3(BJ)": -32.5, "ωB97M-V in C-PCM": -46.6}, "energy_without_thermal_terms_by_ωB97M-V_kJ_per_mol": -127.6, "centre": "Zn2", "centre's_charge": 1.42, "centre's_neighbours": [{"atoms": "Zn2–Te5", "group": "TeH, which leaves", "length_ang": 2.56, "bond_order": 0.48, "charge": -0.61}, {"atoms": "Zn2–O1", "group": "OH₂", "length_ang": 2.061, "bond_order": 0.11, "charge": -0.85, "hydrogen_bonds_accepted": 0, "angle_from_the_leaving_atom": 113}, {"atoms": "Zn2–O3", "group": "OH₂", "length_ang": 2.061, "bond_order": 0.12, "charge": -0.83, "hydrogen_bonds_accepted": 0, "angle_from_the_leaving_atom": 129}, {"atoms": "Zn2–O4", "group": "OH₂", "length_ang": 2.067, "bond_order": 0.12, "charge": -0.85, "hydrogen_bonds_accepted": 0, "angle_from_the_leaving_atom": 118}]}, {"point": "saddle 1", "what": "Between the two ends of its descents, Zn2–Te5 breaks.", "unstable_mode_per_cm": "45i", "that_mode_mostly_changes": ["Zn2–Te5"], "free_energy_at_25_C_kJ_per_mol": {"ωB97M-V": 0.6, "PBE0-D3(BJ)": 8.0, "r²SCAN-D4": 3.8, "LC-ωPBE-D3(BJ)": 11.3, "ωB97M-V in C-PCM": -2.3}, "energy_without_thermal_terms_by_ωB97M-V_kJ_per_mol": -81.4, "centre": "Zn2", "centre's_charge": 1.56, "centre's_neighbours": [{"atoms": "Zn2–Te5", "group": "TeH, which leaves", "length_ang": 3.631, "bond_order": 0.04, "charge": -0.79}, {"atoms": "Zn2–O1", "group": "OH₂", "length_ang": 2.067, "bond_order": 0.12, "charge": -0.81, "hydrogen_bonds_accepted": 0, "angle_from_the_leaving_atom": 170}, {"atoms": "Zn2–O3", "group": "OH₂", "length_ang": 2.099, "bond_order": 0.13, "charge": -0.82, "hydrogen_bonds_accepted": 0, "angle_from_the_leaving_atom": 91}, {"atoms": "Zn2–O4", "group": "OH₂", "length_ang": 2.071, "bond_order": 0.14, "charge": -0.83, "hydrogen_bonds_accepted": 0, "angle_from_the_leaving_atom": 82}, {"atoms": "Zn2–O7", "group": "OH₂", "length_ang": 2.106, "bond_order": 0.12, "charge": -0.82, "hydrogen_bonds_accepted": 0, "angle_from_the_leaving_atom": 82}, {"atoms": "Zn2–O8", "group": "OH₂", "length_ang": 2.096, "bond_order": 0.13, "charge": -0.81, "hydrogen_bonds_accepted": 0, "angle_from_the_leaving_atom": 69}]}, {"point": "the products' complex", "molecules": "ZnH₁₂O₆²⁺ + TeH⁻ + H₂O", "free_energy_at_25_C_kJ_per_mol": {"ωB97M-V": -21.4, "PBE0-D3(BJ)": -10.7, "r²SCAN-D4": -18.4, "LC-ωPBE-D3(BJ)": -8.9, "ωB97M-V in C-PCM": -27.6}, "energy_without_thermal_terms_by_ωB97M-V_kJ_per_mol": -94.7, "centre": "Zn2", "centre's_charge": 1.57, "centre's_neighbours": [{"atoms": "Zn2–Te5", "group": "TeH, which leaves", "length_ang": 4.455, "bond_order": 0, "charge": -0.76}, {"atoms": "Zn2–O1", "group": "OH₂", "length_ang": 2.121, "bond_order": 0.12, "charge": -0.81, "hydrogen_bonds_accepted": 0}, {"atoms": "Zn2–O3", "group": "OH₂", "length_ang": 2.137, "bond_order": 0.11, "charge": -0.8, "hydrogen_bonds_accepted": 0}, {"atoms": "Zn2–O4", "group": "OH₂", "length_ang": 2.138, "bond_order": 0.11, "charge": -0.8, "hydrogen_bonds_accepted": 0}, {"atoms": "Zn2–O6", "group": "OH₂", "length_ang": 2.138, "bond_order": 0.11, "charge": -0.81, "hydrogen_bonds_accepted": 0}, {"atoms": "Zn2–O7", "group": "OH₂", "length_ang": 2.13, "bond_order": 0.12, "charge": -0.82, "hydrogen_bonds_accepted": 0}, {"atoms": "Zn2–O8", "group": "OH₂", "length_ang": 2.119, "bond_order": 0.12, "charge": -0.82, "hydrogen_bonds_accepted": 0}]}], "barrier": {"at_25_C_kJ_per_mol": {"ωB97M-V": 40.4, "PBE0-D3(BJ)": 50.2, "r²SCAN-D4": 43.7, "LC-ωPBE-D3(BJ)": 43.8, "ωB97M-V in C-PCM": 44.4}, "range_over_the_methods_kJ_per_mol": 9.8, "that_range_as_percent_of_ωB97M-V's_barrier": 24, "by_ωB97M-V_it_runs": "from the reactants' complex to saddle 1", "its_parts_by_ωB97M-V_kJ_per_mol": {"energy_in_a_vacuum": 92.4, "the_continuum": -46.2, "zero_point_energy": -4.3, "thermal_enthalpy": 1.4, "minus_T_times_entropy": -2.9}, "the_same_rise_by_the_structures'_B3LYP-D4_kJ_per_mol": 56.3}, "rates": [{"celsius": 25, "barrier_by_ωB97M-V_kJ_per_mol": 40.4, "log10_of_the_rate_per_second_with_1_mol_per_L_of_etchant": {"ωB97M-V": 5.7, "PBE0-D3(BJ)": 4.0, "r²SCAN-D4": 5.1, "LC-ωPBE-D3(BJ)": 5.1, "ωB97M-V in C-PCM": 5.0}}, {"celsius": 80, "barrier_by_ωB97M-V_kJ_per_mol": 40.0, "log10_of_the_rate_per_second_with_1_mol_per_L_of_etchant": {"ωB97M-V": 7.0, "PBE0-D3(BJ)": 5.5, "r²SCAN-D4": 6.5, "LC-ωPBE-D3(BJ)": 6.4, "ωB97M-V in C-PCM": 6.4}}, {"celsius": 160, "barrier_by_ωB97M-V_kJ_per_mol": 39.4, "log10_of_the_rate_per_second_with_1_mol_per_L_of_etchant": {"ωB97M-V": 8.2, "PBE0-D3(BJ)": 7.0, "r²SCAN-D4": 7.8, "LC-ωPBE-D3(BJ)": 7.8, "ωB97M-V in C-PCM": 7.7}}], "net_reaction": {"about": "That bond's reaction with the neutral reagent, between separate molecules in the continuum with no explicit water, each at 1 mol/L but for water, which is pure. Against eight measured equilibria, ωB97M-V's net reactions are 28 kJ/mol (109%) too favourable for the four in which HF replaces a borate's OH, and 6 (47%) off on average for the rest.", "smiles": "O + [OH][Zn](<-[OH2])(<-[OH2])[TeH] >> [OH][Zn]([OH])(<-[OH2])<-[OH2] + [TeH2]", "free_energy_at_25_C_kJ_per_mol": {"ωB97M-V": 69.8, "PBE0-D3(BJ)": 78.7, "r²SCAN-D4": 69.7, "LC-ωPBE-D3(BJ)": 72.6, "CCSD(T)": 69.2, "ωB97M-V in C-PCM": 78.6}, "energy_without_thermal_terms_by_ωB97M-V_kJ_per_mol": 93.0}, "starts_in_the_search": 11534, "series": ["Zn(OH)(H₂O)₂ bound to a chalcogen, in which what changes is the group that leaves", "Zn(OH)(H₂O)₂–TeH with each etchant"], "structures_ang": {"the separate cluster": ["O 1.523 -1.082 1.317", "Zn -0.017 -0.380 0.433", "O 0.580 -0.752 -1.582", "O 0.370 1.694 0.100", "Te -2.547 -0.658 0.869", "H 1.304 -1.358 2.218", "H -0.081 -0.477 -2.239", "H 0.741 -1.693 -1.764", "H 1.275 1.964 0.331", "H -0.212 2.276 0.617", "H -2.938 0.465 -0.301"], "the reactants' complex": ["O -0.543 1.447 -0.636", "Zn 1.404 0.855 -0.308", "O 1.586 1.856 1.484", "O 1.129 -1.012 0.535", "Te 2.880 1.022 -2.393", "O -0.749 -0.145 -2.861", "O -2.029 0.005 1.132", "O -1.119 -1.855 -0.704", "O 0.087 0.103 2.864", "H -1.153 1.058 0.041", "H 1.090 1.336 2.172", "H 2.495 1.954 1.813", "H 0.858 -0.879 1.471", "H 0.352 -1.449 0.097", "H 3.722 -0.360 -1.991", "H -1.247 -0.074 -3.691", "H 0.192 -0.061 -3.107", "H -0.804 1.023 -1.487", "H -2.985 0.111 1.253", "H -1.906 -0.786 0.558", "H -1.343 -2.774 -0.912", "H -1.065 -1.378 -1.565", "H -0.050 -0.083 3.805", "H -0.801 0.086 2.433"], "saddle 1": ["O 1.776 0.409 -2.444", "Zn 0.637 0.386 -0.719", "O -0.958 1.435 -1.591", "O -0.522 -1.329 -0.791", "Te -0.867 0.687 2.572", "O -2.874 0.019 -0.306", "O 2.092 -0.680 0.370", "O 1.239 2.167 0.208", "O 0.491 -2.626 1.405", "H 2.430 -0.306 -2.515", "H -1.812 1.098 -1.222", "H -0.937 2.385 -1.395", "H -1.472 -1.099 -0.677", "H -0.297 -1.933 -0.043", "H -1.692 2.076 2.995", "H 1.276 0.394 -3.277", "H -3.839 -0.077 -0.303", "H -2.605 0.216 0.622", "H 1.678 -1.423 0.873", "H 2.543 -0.131 1.031", "H 2.189 2.207 0.413", "H 0.783 2.085 1.082", "H 0.713 -3.567 1.487", "H 0.028 -2.391 2.226"], "the products' complex": ["O -0.214 -0.285 2.347", "Zn -0.442 0.503 0.391", "O -0.643 2.514 1.085", "O -2.563 0.334 0.602", "Te 2.853 -2.028 1.998", "O 1.666 0.838 0.284", "O -0.248 -1.501 -0.304", "O -0.733 1.183 -1.595", "O 0.141 -1.009 -2.982", "H -0.111 0.400 3.029", "H 0.131 2.842 1.572", "H -1.401 2.664 1.674", "H -3.041 0.374 -0.243", "H -2.855 -0.491 1.023", "H 2.289 -3.106 0.851", "H 0.620 -0.819 2.384", "H 2.132 0.068 0.699", "H 2.002 0.880 -0.627", "H -0.055 -1.508 -1.271", "H 0.520 -1.922 0.124", "H -0.276 2.014 -1.800", "H -0.402 0.518 -2.246", "H 1.044 -1.037 -3.337", "H -0.416 -1.427 -3.659"]}, "run_times": ["search by a learned potential (OrbMol-v2) plus a model of solvation (24 atoms): 562 s on 32 vCPUs (Intel Xeon).", "convergence of saddles, with the descents to their ends, by B3LYP-D4 in C-PCM water, in PySCF (24 atoms): 614 s on 8 vCPUs (AMD EPYC).", "relaxation of the lowest candidates by B3LYP-D4 in C-PCM water, in PySCF, 3 runs (24 atoms): 392 to 494 s each on 8 vCPUs (AMD EPYC, Intel Xeon).", "search by a learned potential (OrbMol-v2) plus a model of solvation, 6 runs (11 to 24 atoms): 84 to 899 s each on 16 vCPUs (AMD EPYC, Intel Xeon).", "vibrations by B3LYP-D4 in C-PCM water, in PySCF, 3 runs (24 atoms): 593 to 826 s each on 16 vCPUs (AMD EPYC).", "def2-TZVPD single points in PySCF, in four functionals in SMD water, and in ωB97M-V also in C-PCM and a vacuum, 9 runs (3 to 24 atoms): 14 to 1,129 s each on 4 vCPUs (AMD EPYC, Intel Xeon).", "relaxation of the lowest candidates by B3LYP-D4 in C-PCM water, in PySCF, 5 runs (3 to 13 atoms): 14 to 239 s each on 4 vCPUs (AMD EPYC).", "vibrations by B3LYP-D4 in C-PCM water, in PySCF, 5 runs (3 to 13 atoms): 7 to 234 s each on 4 vCPUs (AMD EPYC, Intel Xeon).", "search by a learned potential (OrbMol-v2) plus a model of solvation, 2 runs (3 atoms): 10 to 13 s each on 4 vCPUs (AMD EPYC)."]}